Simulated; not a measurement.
{"formula": "La2FeInO6", "space_group": "P2_1/c", "property": "electric field gradients and quadrupole couplings", "method": {"name": "r²SCAN+U (U = 2.5 eV on Fe)", "program": "dft", "known_error": "In our tests on 74 crystals, none a known magnet or with a U, 83 quadrupole couplings lay typically 10% from the measured ones, but small ones can be far off, and in four salts with nearly degenerate d orbitals Fe's Mössbauer splittings were mostly 1.6 to 3 times too large."}, "notes": ["The gradients are for atoms at rest. Vzz is the tensor's principal value of largest size. A coupling is the size of eQVzz/h, for the isotope's tabulated quadrupole moment Q (Stone, IAEA, INDC(NDS)-0833, 2021). A site's number counts its element's sites in the structure's order.", "Spin–orbit coupling is left out, which can move the gradients at and beside In. In our tests it moved some heavy elements' by next to nothing, and Bi's in Bi₂Se₃ by over half.", "The remaining notes are on the crystal's structure and ground state.", "In our tests on oxides, the gap in r²SCAN with a U missed measured ones by 0.5 eV on average, and was about as often too wide as too narrow.", "r²SCAN+U can choose the wrong magnetic order, or give one to a crystal that really has none."], "caution": "Some of these results are doubtful; see the notes after them.", "structure": {"cell": {"a": 5.649, "b": 5.79, "c": 9.871, "beta": 125.18}, "sites": [["La", "4e", 0.2622, 0.0473, 0.7501], ["Fe", "2a", 0, 0, 0], ["In", "2d", 0.5, 0, 0.5], ["O", "4e", 0.1445, 0.0318, 0.2417], ["O", "4e", 0.2483, 0.7113, 0.0533], ["O", "4e", 0.339, 0.1964, 0.0504]], "relaxed_in": "r²SCAN+U (U = 2.5 eV on Fe)", "starting_structure": "a guess, made by putting other elements into a known structure and scaling its cell"}, "values": {"sites": {"La": {"Vzz_1e21_V_per_m2": -12.5, "asymmetry": 0.07, "isotope": "139La", "quadrupole_coupling_size_MHz": 62.2, "highest_NQR_line_MHz": 13.3}, "Fe": {"Vzz_1e21_V_per_m2": -0.92, "asymmetry": 0.68}, "In": {"Vzz_1e21_V_per_m2": 1.43, "asymmetry": 0.95, "isotope": "115In", "quadrupole_coupling_size_MHz": 26.7, "highest_NQR_line_MHz": 4.11}, "O1": {"Vzz_1e21_V_per_m2": 4.76, "asymmetry": 0.06, "isotope": "17O", "quadrupole_coupling_size_MHz": 2.95, "highest_NQR_line_MHz": 0.884}, "O2": {"Vzz_1e21_V_per_m2": 4.71, "asymmetry": 0.41, "isotope": "17O", "quadrupole_coupling_size_MHz": 2.91, "highest_NQR_line_MHz": 0.848}, "O3": {"Vzz_1e21_V_per_m2": 4.65, "asymmetry": 0.41, "isotope": "17O", "quadrupole_coupling_size_MHz": 2.88, "highest_NQR_line_MHz": 0.837}}}, "ground_state": {"method": "r²SCAN+U", "program": "dft", "energy_above_hull_meV_per_atom": 24, "magnetic_order": "antiferromagnetic"}, "notes_on_the_results": {"notes": ["By Löwdin's projections, In's p orbital along the axis of Vzz holds 0.42 electrons, and the two across it 0.44 each on average. These counts move charge from anions to cations, so they compare only between sites with like neighbours, and to about 0.03 electron. In our tests an imbalance of under 0.2 electron followed the gradient poorly.", "The gradients are those of the magnetic state, whose order, uneven filling of the orbitals or slight distortion can give a site a gradient or an asymmetry that the structure's symmetry forbids. Where it makes a site's atoms differ, the largest is given. Vzz runs from +1.39 to +1.43 at In. An NQR line leaves out the hyperfine field of that order, which would split it.", "Where the asymmetry is near 1, Vzz's sign and axis say little."]}, "run_times": {"this_property": ["r²SCAN+U single point with electric field gradients (40 atoms, 96 k-points, spin-polarised): 1.8 min on 16 vCPUs (AMD EPYC).", "r²SCAN+U single point (40 atoms, 96 k-points, spin-polarised): 3.0 min on 16 vCPUs (AMD EPYC).", "Together these used 77 vCPU-minutes."]}}